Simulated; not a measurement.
{"formula": "WCrB", "space_group": "Pnma", "property": "relaxed structure and formation energy", "method": {"name": "r²SCAN", "program": "our DFT code", "known_error": "On alloys and other crystals with few anions or none in our tests, it missed measured formation enthalpies by 0.05 eV per atom and volumes by 1.5% on average. Its competing phases and elements may have used any of our builds. Put on one zero, their energies agreed within 0.13 meV per atom in nine of ten, but about one magnetic run in fifty ended in another state."}, "notes": ["A learned potential took the relaxation's first steps, and DFT finished it. No distortion of lower symmetry was looked for, except any that an order of spins or orbitals brings, so the crystal may be unstable against one.", "The values with spin–orbit coupling rest on a further run, with no atom moved. All the others leave it out. In our tests on six compounds, our DFT code and VASP differed by 0.01 eV per atom on average in the coupling's effect on the formation energy.", "The hull is built from a list of measured and predicted phases of these elements, in the same method. Most of those were relaxed by a learned potential and then loosely by DFT, which in a few left the potential's cell as it was.", "In our tests the cohesive energies of 22 transition metals missed by 0.4 eV per atom on average, and a compound carries its elements' errors in proportion.", "The states at the Fermi level are averaged over about 0.1 eV.", "The formation energy is relative to bcc W, antiferromagnetic bcc Cr and α-rhombohedral B.", "r²SCAN puts the magnetic metals Cr, Fe and Co too low in energy beside many of their compounds, so one that has been made can seem unstable, most of all where that element is among its competing phases. In our tests, the formation energies of CoSb, Co₂P, Zr₂Co, HfCo₂, FeGe, FeSi and Cr₃Si lay about 0.1 to 0.2 eV per atom above measured ones, but those of Pt's alloys with Cr or Fe (CrPt₃, FePt, FePt₃ and Fe₃Pt) lay about as far below."], "values": {"formation_energy_eV_per_atom": -0.293, "energy_above_hull_meV_per_atom": 17, "cohesive_energy_eV_per_atom": 6.17, "band_gap_eV": 0.0, "states_at_fermi_level_per_eV_per_atom": 0.59, "unenhanced_sommerfeld_coefficient_mJ_per_K2_per_mol_of_atoms": 1.4, "density_g_per_cm3": 12.79, "volume_Å3_per_atom": 10.67, "magnetic_order": "none", "formation_energy_with_spin_orbit_eV_per_atom": -0.28, "band_gap_with_spin_orbit_eV": 0.0, "states_at_fermi_level_with_spin_orbit_per_eV_per_atom": 0.6, "dimensions_of_bonding": 3, "is_polar": false, "nearest_neighbours_Å": {"Cr–B": 2.16, "W–B": 2.32}, "neighbours": {"W": "5 B (2 at 2.32, 2 at 2.36 and 1 at 2.61 Å), 6 Cr at 2.60 to 2.82 Å and 6 W (2 at 2.90, 2 at 3.05 and 2 at 3.15 Å)", "Cr": "4 B (2 at 2.16, 1 at 2.27 and 1 at 2.30 Å), 4 Cr (2 at 2.38 and 2 at 3.05 Å) and 6 W at 2.60 to 2.82 Å [CrB₄ tetrahedron, angles 90 to 122°]", "B": "4 Cr (2 at 2.16, 1 at 2.27 and 1 at 2.30 Å) and 5 W (2 at 2.32, 2 at 2.36 and 1 at 2.61 Å)"}, "lowest_mixture_of_other_formulas": [{"formula": "W2CrB2", "space_group": "P4/mbm", "share_of_atoms": 0.833, "formation_energy_eV_per_atom": -0.371, "structure_is_by_analogy": true}, {"formula": "Cr", "share_of_atoms": 0.167}], "energy_above_that_mixture_meV_per_atom": 17}, "structure": {"cell": {"a": 5.895, "b": 3.054, "c": 7.112}, "sites": [["W", "4c", 0.0313, 0.25, 0.1712], ["Cr", "4c", 0.1393, 0.25, 0.5565], ["B", "4c", 0.2637, 0.25, 0.8582]], "relaxed_in": "r²SCAN", "before_relaxation": {"source": "a calculated one from the Alexandria database", "space_group": "Pnma", "cell": {"a": 5.93, "b": 3.065, "c": 7.174}, "sites": [["W", "4c", 0.0273, 0.25, 0.1722], ["Cr", "4c", 0.1403, 0.25, 0.5567], ["B", "4c", 0.2666, 0.25, 0.8568]]}}, "notes_on_the_results": {"notes": ["Learned potentials relaxed some other structures of this formula and put them higher, and DFT didn't calculate them. The nearest is in space group Fmmm, and is estimated to lie about 115 meV per atom higher.", "The relaxed crystal is itself among the listed phases, one from Alexandria.", "No lower state came from starting with parallel or opposed spins."]}, "run_times": {"relaxation_and_ground_state": ["The learned potential PET-OMat, first guess at the structure, which DFT may not use (12 atoms): 10 s on 4 vCPUs (Intel Xeon).", "Our DFT code, r²SCAN single point, 2 runs (12 atoms): 12 s (72 k-points, spin-polarised) and 20 s (660 k-points) on 4 vCPUs (Intel Xeon 6975P-C).", "Our DFT code, r²SCAN relaxation (12 atoms, 288 k-points, 5 steps): 11 s on 4 vCPUs (AMD EPYC 9R45).", "Our DFT code, r²SCAN single point, 17 runs (spin-polarised, light settings): from 9 s (12 atoms, 360 k-points) to 44 s (24 atoms, 160 k-points) on 16 vCPUs (AMD EPYC), summing to 5.7 min.", "Our DFT code, r²SCAN single point, 4 runs (12 atoms, light settings): from 11 s (360 k-points) to 14 s (432 k-points) on 4 vCPUs (AMD EPYC), summing to 48 s.", "Our DFT code, r²SCAN relaxation, 2 runs (12 atoms, 270 k-points, spin-polarised, 8 steps): 25 to 26 s each on 16 vCPUs (AMD EPYC).", "Our DFT code, r²SCAN single point with band energies (12 atoms, 360 k-points, bands at 308 k-points): 15 s on 4 vCPUs (AMD EPYC 9R45).", "Our DFT code, r²SCAN single point with density of states (12 atoms, 180 k-points, 1,440-point k-mesh for the density of states): 31 s on 4 vCPUs (Intel Xeon Platinum 8375C).", "Our DFT code, r²SCAN+SOC single point with density of states (12 atoms, 180 k-points, 1,440-point k-mesh for the density of states): 1.7 min on 4 vCPUs (Intel Xeon 6975P-C).", "Together these used 2.0 vCPU-hours."]}}